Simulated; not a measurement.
{"defect": "a vacancy of S", "passivant": "Cl", "place": "1.5 Å into the monolayer WS₂ from interface 1, monolayer WS₂ under amorphous HfO₂", "stack": "amorphous HfO₂ on monolayer WS₂", "series": ["the passivants of one S vacancy (at S7, a vacancy of S) in a stack of amorphous HfO₂ on monolayer WS₂, by the passivant", "Cl, at the vacancy that S7 leaves in a stack of amorphous HfO₂ on monolayer MoS₂, and in stacks of the same bonding, by the sheet's metal"], "model": "The clean cell has 198 atoms and is 12.7 × 11.0 Å in the plane. It repeats 6 Å of monolayer WS₂ and 13 Å of amorphous HfO₂, with no vacuum. The periodic stack alternates unstrained monolayer WS₂ with amorphous HfO₂, whose outermost O atoms are 11 Å apart, across van der Waals gaps. One S atom has a weak bond of 2.9 Å to an exposed Hf. The oxide's faces have 2.9 hydroxyl groups per nm². The oxide was melted and quenched alone, between flat walls, on the learned potential NEP89, and then annealed on the learned potential PET-MAD, while a restraint kept the film from polarising along the normal. This one was chosen from 8 that r²SCAN+rVV10 relaxed, by their energies, gaps, built-in fields and odd coordinations. It was made with Mo, of which W then replaced all. r²SCAN+rVV10 aged it by keeping whichever of 294 local disturbances lowered it without ordering the glass further, and relaxed its atoms and its period. It is one model of many possible local structures.", "method": "Plane-wave PAW DFT in our DFT code, with waves that fade out about a cutoff of 510 eV and end at 561, the one k-point (¼, ¼, ¼) and 0.01 eV of Gaussian smearing. The meta-GGA r²SCAN and the screened hybrid HSE06 each relaxed all the atoms, at a fixed lattice. In this stack r²SCAN has rVV10 and HSE06 has D3(BJ), and the others have no dispersion. In the model that corrects for periodic images, the sheet has its bulk crystal's permittivities over one layer's spacing, and a further 0.6 Å of vacuum, with smoothed edges, parts it from the insulator on each side. That width was fitted to the far atoms' potentials in 58 charged states of such stacks with glasses, and in five with h-BN. The learned potential PET-MAD, which knows no charge, relaxed 48 starts of the bare defect and 42 with the passivant, and proposed their forms. Rough neutral single points, and then the relaxed states' orbitals, suggested which charges could be stable with the Fermi level between about -0.2 and 2.3 eV on HSE06's scale below. No charge past ±4 was tried, nor past ±2 in a cell that differs from the clean one only by an O atom or an added H. r²SCAN relaxed the likeliest forms, and any that were built by rule, with the charge +2, +1, 0, −1, −2, −3 or −4 when bare and +1, 0, −1, −2, −3 or −4 with the passivant. In each charge that the bare defect or the passivated one held, it also relaxed any new form among the lowest two that another learned potential found from those forms and 32 or more distortions. For the bare and the passivated defect that search had two rounds, whose starts and forms are counted together, repeats included. The second had more and other distortions, and handed up to twice as many forms to r²SCAN. Where the sheet had slid so far as to carry the defect to another site, a further start had it put back. In the end each charge's Gaussian was moved across the layers from the defect's centre, by its fitted dipole over that charge and by 4 Å at most. The dipole was fitted again there, and that correction is the one used unless it gave a lower energy. The forms were then ranked again. HSE06 relaxed the lowest of them, and further starts. Each charge's lowest state was then solved again with a free spin and a search for lower electronic states. A charge counts only if it stays at the defect, and its periodic images are removed by this study's own solution of Komsa and Pasquarello's model for layered dielectrics. The single points are only of the charges that HSE06 holds. So small a cell can't show a shallow level. A layer's band edges are calculated apart, in the same functional on a k-mesh, and lined up by the potential at its inner atoms. They are the bulk material's, and lack a thin layer's confinement, though a monolayer's are those of the lone sheet. A crystal's have r²SCAN's shift from spin–orbit coupling, which nothing else has, and a glass's lie in the tails of its bands. No energy has vibrations or temperature.", "known_errors": "Against 10 measured activation energies of H₂'s reaction with dangling bonds and of the H's loss, with zero-point terms, HSE06 was 0.35 eV off on average (16% of their size). That missed our marks, but beat predicting no change between like cases. The others' mean misses were: HISS 0.36 eV (17%), r²SCAN 0.39 eV (18%). At the Si and Ge of a channel, its barriers counted from H₂ in the gas were on average 0.33 eV too low (21%), and its energies to free an H atom 0.48 eV too high (18%). Some of the measured barriers count from H₂ dissolved in the oxide, which could move that first error by 0.1 eV (6%) either way. Those are all in Si, SiGe, SiC or SiO₂, and no other material's, passivant's or step's energy was checked. r²SCAN's anharmonic X–H stretches were on average 2.6% from 12 measured ones, some of them on free surfaces. That failed our check, as it did no better between like cases than predicting no change. Against 10 measured levels of dangling bonds at Si and SiC under SiO₂, HSE06 was 0.58 eV off on average (28% of the gap). That failed our check, as it did no better between like cases than predicting no change. On Si its +1/0 levels were on average 0.31 eV too low (28%), and its 0/−1 levels 0.13 eV too high (12%). On SiC those of a C adatom over a second-layer C, which may not be the measured centre, were 2.01 eV too high (62%). Against 46 measured levels of main-group defects in bulk crystals, placed in the middle of such stacks' channels, HSE06 gave a value for 43, and was 0.13 eV off on average (7% of the gap). That missed our marks, but beat predicting no change between like cases. Against 24 measured levels of transition metals placed likewise, HSE06 was 0.18 eV off on average (13% of the gap). That passed our check. Against 9 measured levels in insulators, which are less surely assigned, HSE06 gave a value for 7, and was 0.54 eV off on average (8% of the insulator's calculated gap), mostly too low. That missed our marks, but beat predicting no change between like cases. Against 36 measured valence offsets at insulators, HSE06 was 0.73 eV off on average (36% of their size), mostly too low. That missed our marks, but beat predicting no change between like cases. HSE06's isotropic hyperfine couplings were a median of 22% from 9 measured ones. That missed our marks, but beat predicting no change between like cases. A 4×4 k-mesh moved r²SCAN's formation energies of seven defects by up to 0.03 eV (about 1%) in a stack on Si that is 12 Å wide, and a Si vacancy's by 0.18 eV (about 5%) in one of 11 Å. The search for forms had one round unless the method says two, and it can miss a lower one, above all in a glass. After one round, a harder search put some charge over 0.1 eV lower in r²SCAN in 18 of 70 random defects, by 0.55 eV on average (19% of those formation energies) and up to 1.3. After two, a third round did so in 8 of 50 others, by 0.47 eV on average (23% of those formation energies) and up to 1.0. A state with fewer than two unpaired electrons had our DFT code's light search for lower electronic states, and its standard one lowered none of 180 such states. In 139 defects, VASP's r²SCAN levels on the same structures differed by 0.02 eV on average (0.8% of the first layer's HSE06 gap). In 73 cases drawn at random, a wider search from another seed found a passivated form over 0.1 eV lower in r²SCAN for 21, by up to 3.44 eV (74% of its binding energy). In 69 cases, VASP's r²SCAN binding energy on the same structures differed by 0.03 eV on average (0.5%).", "notes": ["At a level outside the gap of monolayer WS₂, one of the two charges would in time give its carrier to those bands. It stays at the defect here, since this thin cell's gap is wider or its own atoms hold it.", "With the passivant: In r²SCAN charge −2 lies 1.49 eV lower, by its relaxation alone, once the defect has moved to a site nearby, which isn't counted here.", "With the passivant: In r²SCAN charge −3 lies 1.80 eV lower, by its relaxation alone, once the defect has moved to a site nearby, which isn't counted here."], "conventions": "Edges, levels and orbitals count from each functional's own valence edge of monolayer WS₂, where that layer comes nearest to the bare defect. A built-in field makes that edge vary with depth, which moves any energy that changes the charge. A binding energy is what it takes to remove the passivant, and a reaction energy is negative where passivation gives energy off. An energy at an edge or at mid-gap has the Fermi level there in monolayer WS₂, and each defect in its lowest held charge. Atoms keep their numbers in the clean stack, added ones follow those, and z runs across the layers. Each near atom is at its periodic image nearest the defect, so a bond may cross the cell's edge. An IAO charge is an atom's charge in our DFT code's intrinsic atomic orbitals.", "band_edges_eV": {"HSE06": {"monolayer WS₂": {"valence": 0.0, "conduction": 2.07}, "amorphous HfO₂": {"valence": -1.26, "conduction": 4.3}}, "HISS": {"monolayer WS₂": {"valence": 0.0, "conduction": 2.15}, "amorphous HfO₂": {"valence": -1.71, "conduction": 4.65}}, "TASK": {"monolayer WS₂": {"valence": 0.0, "conduction": 1.78}, "amorphous HfO₂": {"valence": -0.72, "conduction": 4.6}}, "r²SCAN": {"monolayer WS₂": {"valence": 0.0, "conduction": 1.71}, "amorphous HfO₂": {"valence": -0.78, "conduction": 3.64}}}, "binding_energy_eV": {"against a free Cl atom": {"with both in charge 0": {"HSE06": 3.33, "HISS": 2.78, "r²SCAN": 3.09}, "with both in charge −1": {"HSE06": 2.85, "HISS": 2.09, "r²SCAN": 2.73}, "with both in charge −2": {"HSE06": 2.75, "HISS": 2.05, "r²SCAN": 2.69}, "at the valence edge": {"HSE06": 4.97, "HISS": 4.36, "r²SCAN": 4.53}, "at mid-gap": {"HSE06": 3.93, "HISS": 3.29, "r²SCAN": 3.68}, "at the conduction edge": {"HSE06": 2.85, "HISS": 2.14, "r²SCAN": 2.74}}}, "reaction_energy_at_mid-gap_eV": {"exchanging atoms with Cl₂ molecules": {"HSE06": -2.62, "HISS": -2.08, "r²SCAN": -2.37}, "from HCl, giving off 1/2 H₂": {"HSE06": -1.64, "HISS": -1.06, "r²SCAN": -1.4}}, "effect on the gap of monolayer WS₂": {"bare, it has a deep level in the gap; with the passivant, it has a deep level in the gap": ["HSE06", "HISS", "TASK", "r²SCAN"]}, "lowest_held_charges_as_the_Fermi_level_rises_through_that_gap": {"bare": {"HSE06": ["0", "−1"], "HISS": ["0", "−1"], "TASK": ["0", "−1"], "r²SCAN": ["0", "−1"]}, "passivated": {"HSE06": ["+1", "0", "−1"], "HISS": ["+1", "0"], "TASK": ["+1", "0"], "r²SCAN": ["+1", "0"]}}, "charge_transition_levels_eV": {"bare": {"0/−1": {"HSE06": 1.55, "HISS": 1.51, "TASK": 1.57, "r²SCAN": 1.36}, "−1/−2": {"HSE06": 2.24, "HISS": 2.37, "TASK": 2.28, "r²SCAN": 1.97}}, "passivated": {"+1/0": {"HSE06": 1.63, "HISS": 1.58, "TASK": 1.63, "r²SCAN": 1.44}, "0/−1": {"HSE06": 2.04, "HISS": 2.2, "TASK": 2.08, "r²SCAN": 1.72}, "−1/−2": {"HSE06": 2.34, "HISS": 2.41, "TASK": 2.17, "r²SCAN": 2.0}, "−2/−3": {"HSE06": 2.51, "HISS": 2.56, "TASK": 2.72, "r²SCAN": 2.21}}}, "agreement_of_the_functionals": {"spread_of_the_binding_energy_at_mid-gap": "0.64 eV, or 16% of HSE06's binding energy", "all_give_the_reaction_with_the_elements_one_sign": true}, "bare_at_mid-gap_in_HSE06": [{"charge": "0", "net_spin_moment_mu_B": 0, "atoms": [{"atom": "W20", "bonds_angstrom": {"S8": 2.369, "S11": 2.381, "S22": 2.386, "S21": 2.392, "S10": 2.395}, "iao_charge": 0.4, "iao_charge_in_the_clean_stack": 0.43}, {"atom": "W6", "bonds_angstrom": {"S8": 2.37, "S3": 2.384, "S28": 2.387, "S2": 2.391, "S27": 2.397}, "iao_charge": 0.4, "iao_charge_in_the_clean_stack": 0.43}, {"atom": "W17", "bonds_angstrom": {"S8": 2.373, "S40": 2.379, "S19": 2.392, "S18": 2.394, "S39": 2.404}, "iao_charge": 0.38, "iao_charge_in_the_clean_stack": 0.42}], "distances_across_the_defect_angstrom": {"W20–W17": 3.04, "W6–W17": 3.04, "W20–W6": 3.05}, "largest_move_of_a_host_atom_angstrom": {"within 5 Å": 0.15, "beyond": 0.09}, "localised_orbitals": [{"eV": 1.75, "spin": "both", "filling": 0.0, "share_on_the_near_atoms": 0.71, "largest_shares": {"W17": 0.21, "W20": 0.17, "W6": 0.16}}, {"eV": 1.78, "spin": "both", "filling": 0.0, "share_on_the_near_atoms": 0.73, "largest_shares": {"W6": 0.2, "W20": 0.19, "W17": 0.15}}], "included_correction_for_periodic_images_eV": 0.0}], "passivated_in_HSE06": [{"charge": "+1", "net_spin_moment_mu_B": 0, "atoms": [{"atom": "Cl199", "bonds_angstrom": {"W20": 2.457, "W17": 2.457, "W6": 2.46}, "bond_angles_degrees": [81.5, 81.6, 81.7], "iao_charge": -0.01}], "new_bonds_angstrom": {"W6–Cl199": 2.46, "W17–Cl199": 2.46, "W20–Cl199": 2.46}, "largest_move_of_a_host_atom_angstrom": {"within 5 Å": 0.11, "beyond": 0.16}, "included_correction_for_periodic_images_eV": 0.06, "near_atoms_angstrom": {"Cl199": [0.02, 0.25, -0.16], "W6": [-1.59, -0.68, -1.77], "W17": [1.63, -0.68, -1.77], "W20": [0.03, 2.1, -1.77], "S27": [-1.57, -2.52, -0.23], "S39": [1.63, -2.52, -0.23], "O160": [-1.93, 0.8, 2.33], "S2": [-3.17, 0.22, -0.23], "S18": [3.21, 0.25, -0.23], "S8": [0.02, 0.25, -3.29], "S10": [-1.56, 3.0, -0.22], "S21": [1.63, 3.01, -0.24], "O124": [0.75, -0.12, 3.38], "Hf69": [-1.33, -0.7, 3.47], "O178": [-0.12, -2.39, 2.96], "W38": [0.03, -3.4, -1.78], "O183": [0.91, 2.67, 2.93]}}, {"charge": "0", "net_spin_moment_mu_B": 1, "atoms": [{"atom": "Cl199", "bonds_angstrom": {"W17": 2.466, "W6": 2.47, "W20": 2.844}, "bond_angles_degrees": [75.2, 75.6, 80.4], "iao_charge": -0.14}, {"atom": "W20", "bonds_angstrom": {"S8": 2.361, "S11": 2.364, "S22": 2.365, "S21": 2.398, "S10": 2.402, "Cl199": 2.844}, "iao_charge": 0.41, "iao_charge_in_the_clean_stack": 0.43}], "new_bonds_angstrom": {"W6–Cl199": 2.47, "W17–Cl199": 2.47, "W20–Cl199": 2.84}, "largest_move_of_a_host_atom_angstrom": {"within 5 Å": 0.18, "beyond": 0.09}, "hirshfeld_spins": {"W20": 0.62, "Cl199": 0.11}, "hyperfine_couplings_MHz": [{"atom": "Cl199", "isotope": "Cl-35", "isotropic": 53.9, "principal_values": [35.0, 35.7, 91.0]}, {"atom": "W20", "isotope": "W-183", "isotropic": -31.1, "principal_values": [-71.9, -27.2, 5.7]}, {"atom": "W17", "isotope": "W-183", "isotropic": -11.4, "principal_values": [-16.1, -12.0, -6.2]}, {"atom": "W6", "isotope": "W-183", "isotropic": -10.5, "principal_values": [-14.7, -11.2, -5.7]}], "localised_orbitals": [{"eV": 1.02, "spin": "up", "filling": 1.0, "share_on_the_near_atoms": 0.77, "largest_shares": {"W20": 0.41, "Cl199": 0.12}}], "included_correction_for_periodic_images_eV": 0.0}, {"charge": "−1", "net_spin_moment_mu_B": 0, "atoms": [{"atom": "Cl199", "bonds_angstrom": {"W6": 2.5, "W17": 2.518}, "bond_angles_degrees": [74.9], "iao_charge": -0.22}], "new_bonds_angstrom": {"W6–Cl199": 2.5, "W17–Cl199": 2.52}, "largest_move_of_a_host_atom_angstrom": {"within 5 Å": 0.22, "beyond": 0.19}, "localised_orbitals": [{"eV": 1.56, "spin": "both", "filling": 1.0, "share_on_the_near_atoms": 0.68, "largest_shares": {"W20": 0.33, "Cl199": 0.09, "W17": 0.07}}], "included_correction_for_periodic_images_eV": 0.04}, {"charge": "−2", "net_spin_moment_mu_B": 1, "atoms": [{"atom": "Cl199", "bonds_angstrom": {"W17": 2.534, "W20": 2.582}, "bond_angles_degrees": [65.6], "iao_charge": -0.31}, {"atom": "W6", "bonds_angstrom": {"S8": 2.355, "S3": 2.362, "S28": 2.373, "S2": 2.401, "S27": 2.416}, "iao_charge": 0.34, "iao_charge_in_the_clean_stack": 0.43}], "new_bonds_angstrom": {"W17–Cl199": 2.53, "W20–Cl199": 2.58}, "largest_move_of_a_host_atom_angstrom": {"within 5 Å": 0.45, "beyond": 0.5}, "hirshfeld_spins": {"W6": 0.35, "W17": 0.17, "W45": 0.12, "W23": 0.07}, "hyperfine_couplings_MHz": [{"atom": "W17", "isotope": "W-183", "isotropic": -11.9, "principal_values": [-26.2, -6.6, -2.9]}, {"atom": "W6", "isotope": "W-183", "isotropic": 5.3, "principal_values": [-19.3, 11.2, 23.9]}, {"atom": "Cl199", "isotope": "Cl-35", "isotropic": 4.5, "principal_values": [-4.4, -1.6, 19.4]}, {"atom": "W32", "isotope": "W-183", "isotropic": -13.5, "principal_values": [-18.8, -12.7, -9.0]}], "localised_orbitals": [{"eV": 1.41, "spin": "up", "filling": 1.0, "share_on_the_near_atoms": 0.6, "largest_shares": {"W6": 0.29, "Cl199": 0.09, "W17": 0.05}}, {"eV": 1.76, "spin": "down", "filling": 1.0, "share_on_the_near_atoms": 0.53, "largest_shares": {"W6": 0.16, "Cl199": 0.08, "W17": 0.08, "W20": 0.07}}, {"eV": 2.1, "spin": "up", "filling": 1.0, "share_on_the_near_atoms": 0.58, "largest_shares": {"W17": 0.15, "W6": 0.1, "W45": 0.08, "W20": 0.08}}], "included_correction_for_periodic_images_eV": 0.12}, {"charge": "−3", "net_spin_moment_mu_B": 0, "atoms": [{"atom": "Cl199", "bonds_angstrom": {"Hf69": 2.689, "W6": 2.694}, "bond_angles_degrees": [132.2], "iao_charge": -0.42}], "new_bonds_angstrom": {"W6–Cl199": 2.69, "Hf69–Cl199": 2.69, "Hf77–O160": 2.53}, "largest_move_of_a_host_atom_angstrom": {"within 5 Å": 0.45, "beyond": 0.42}, "localised_orbitals": [{"eV": 1.61, "spin": "both", "filling": 1.0, "share_on_the_near_atoms": 0.47, "largest_shares": {"W20": 0.12, "W17": 0.12, "W1": 0.1, "W26": 0.1}}, {"eV": 2.31, "spin": "both", "filling": 1.0, "share_on_the_near_atoms": 0.64, "largest_shares": {"W17": 0.21, "W20": 0.2, "W6": 0.07, "Cl199": 0.04}}], "included_correction_for_periodic_images_eV": 0.31}], "higher_forms_with_the_passivant": {"charge −1": {"r²SCAN": [{"eV_higher": 0.07, "net_spin_moment_mu_B": 0, "new_bonds_angstrom": {"W6–Cl199": 2.53, "W20–Cl199": 2.56}}]}, "charge −2": {"r²SCAN": [{"eV_higher": 0.13, "net_spin_moment_mu_B": 1, "new_bonds_angstrom": {"W6–Cl199": 2.6, "W20–Cl199": 2.61}}, {"eV_higher": 0.38, "net_spin_moment_mu_B": 1, "new_bonds_angstrom": {"W6–Cl199": 2.89, "W17–Cl199": 2.65, "W20–Cl199": 2.51}}]}, "charge −3": {"HSE06": [{"eV_higher": 0.04, "net_spin_moment_mu_B": 0, "new_bonds_angstrom": {"W17–Cl199": 2.56, "W20–Cl199": 2.63}}, {"eV_higher": 0.08, "net_spin_moment_mu_B": 0, "new_bonds_angstrom": {"W6–Cl199": 2.6, "W17–Cl199": 2.55}}], "r²SCAN": [{"eV_higher": 0.08, "net_spin_moment_mu_B": 0, "new_bonds_angstrom": {"W6–Cl199": 2.68, "W17–Cl199": 2.59}}, {"eV_higher": 0.48, "net_spin_moment_mu_B": 0, "new_bonds_angstrom": {"W6–Cl199": 2.5, "W17–Cl199": 2.7, "S19–Hf62": 3.21, "W20–Cl199": 2.51}}]}}, "charges_tried_and_not_held_with_the_passivant": {"r²SCAN": {"−4": "an electron lay in the stack's own empty states, wholly or in part"}}, "run_times": ["r²SCAN relaxation in our DFT code, 15 runs (197 to 198 atoms): 143 to 522 s each on 16 vCPUs (AMD EPYC).", "search of the defect's forms with the learned potential PET-MAD, 4 runs (197 to 198 atoms): 80 to 153 s each on 16 vCPUs (AMD EPYC).", "r²SCAN single point with a search for lower states in our DFT code, 5 runs (197 to 198 atoms): 217 to 1,332 s each on 16 vCPUs (AMD EPYC, Intel Xeon).", "r²SCAN rough single points on the proposed forms in our DFT code, 3 runs (197 to 198 atoms): 56 to 175 s each on 16 vCPUs (AMD EPYC, AMD EPYC 9755).", "relaxations with a learned potential, and not DFT, 18 runs (197 to 198 atoms): 3 to 12 s each on one shared H100.", "HSE06 relaxation in our DFT code (198 atoms): 1,190 s on 16 vCPUs (AMD EPYC).", "HSE06 single point with a search for lower states in our DFT code, 3 runs (197 to 198 atoms): 57 to 67 s each on one H200.", "HSE06 relaxation in our DFT code, 4 runs (197 atoms): 23 to 72 s each on one H200.", "HSE06 relaxation in our DFT code, 11 runs (197 to 198 atoms): 21 to 68 s each on one H100.", "HSE06 single point with a search for lower states in our DFT code, 7 runs (197 to 198 atoms): 56 to 89 s each on one H100.", "r²SCAN relaxation in our DFT code, 43 runs (198 atoms): 11 to 83 s each on one H100.", "r²SCAN single point with a search for lower states in our DFT code, 5 runs (198 atoms): 20 to 29 s each on one H100.", "HISS single point with a search for lower states in our DFT code, 2 runs (197 atoms): 81 to 99 s each on one H200.", "HISS single point with a search for lower states in our DFT code, 7 runs (197 to 198 atoms): 78 to 162 s each on one H100.", "TASK single point with a search for lower states in our DFT code, 2 runs (197 atoms): 26 to 27 s each on one H200.", "TASK single point with a search for lower states in our DFT code (198 atoms): 602 s on 16 vCPUs (AMD EPYC).", "TASK single point with a search for lower states in our DFT code, 6 runs (197 to 198 atoms): 21 to 32 s each on one H100."]}